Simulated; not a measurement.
{"formula": "Y2Pd2Zn3", "space_group": "C2/m", "property": "Bader charges", "method": {"name": "r²SCAN, with Bader's analysis of the density", "program": "our DFT code", "known_error": "In our tests on over 100 crystals, our DFT code's and VASP's mean charges of an element differed by 0.01 e in the median, and by about 0.3 e at most, in perchlorates, where our DFT code's match a calculation with all the electrons."}, "notes": ["Sites are numbered by element in the order of the structure's list, and are given only where an element's atoms differ by 0.05 e or more.", "A Bader charge is not an oxidation state: in a salt it's usually smaller, and in an alloy it also counts how the atoms share the space.", "Our own script averages the atoms' charges, and gives any maximum of the density on a bond between two like atoms of a non-metal or metalloid to those atoms.", "Electrons between the atoms, as in an electride, count as an atom's unless the density has a maximum there."], "structure": {"cell": {"a": 9.653, "b": 4.243, "c": 6.894, "beta": 111.82}, "sites": [["Y", "4i", 0.3553, 0, 0.2356], ["Pd", "4i", 0.3603, 0, 0.7966], ["Zn", "2a", 0, 0, 0], ["Zn", "4i", 0.123, 0, 0.4364]], "relaxed_in": "r²SCAN", "starting_structure": "a calculated one from the Alexandria database"}, "values": {"mean_charges_e": {"Y": 1.65, "Pd": -1.31, "Zn": -0.23}, "charges_of_unlike_sites_e": {"Zn1": -0.07, "Zn2": -0.3}, "mean_basin_volumes_Å3": {"Y": 16.0, "Pd": 23.3, "Zn": 17.5}}, "ground_state": {"method": "r²SCAN", "program": "our DFT code", "energy_above_hull_meV_per_atom": 20, "magnetic_order": "none"}, "run_times": {"this_property": ["Our DFT code, r²SCAN single point with Bader charges (7 atoms, 720 k-points): 13 s on 16 vCPUs (AMD EPYC)."]}}